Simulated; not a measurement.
{"formula": "Zr3Ir2", "space_group": "P-3m1", "property": "relaxed structure and formation energy", "method": {"name": "r²SCAN", "program": "dft", "known_error": "On alloys and other crystals with few anions or none in our tests, it missed measured formation enthalpies by 0.05 eV per atom and volumes by 1.5% on average. Its competing phases and elements may have used any of our builds. Put on one zero, their energies agreed within 0.13 meV per atom in nine of ten, but about one magnetic run in fifty ended in another state."}, "notes": ["A learned potential took the relaxation's first steps, and DFT finished it. No distortion of lower symmetry was looked for, except any that an order of spins or orbitals brings, so the crystal may be unstable against one.", "The values with spin–orbit coupling rest on a further run, with no atom moved. All the others leave it out.", "The hull is built from a list of measured and predicted phases of these elements, in the same method. Most of those were relaxed by a learned potential and then loosely by DFT, which in a few left the potential's cell as it was.", "In our tests the cohesive energies of 22 transition metals missed by 0.4 eV per atom on average, and a compound carries its elements' errors in proportion.", "The states at the Fermi level are averaged over about 0.1 eV.", "A label such as Zr1 counts that element's sites, in the structure's order.", "The formation energy is relative to ω-Zr (lower in r²SCAN than its usual form) and fcc Ir."], "structure": {"cell": {"a": 4.554, "c": 5.703}, "sites": [["Zr", "1a", 0, 0, 0], ["Zr", "2d", "1/3", "2/3", 0.3422], ["Ir", "2d", "1/3", "2/3", 0.8275]], "relaxed_in": "r²SCAN", "before_relaxation": {"source": "a calculated one from the Alexandria database", "space_group": "P-3m1", "cell": {"a": 4.57, "c": 5.727}, "sites": [["Zr", "1a", 0, 0, 0], ["Zr", "2d", "1/3", "2/3", 0.3422], ["Ir", "2d", "1/3", "2/3", 0.828]]}}, "values": {"formation_energy_eV_per_atom": -0.804, "energy_above_hull_meV_per_atom": 51, "cohesive_energy_eV_per_atom": 7.07, "band_gap_eV": 0.0, "states_at_fermi_level_per_eV_per_atom": 0.58, "unenhanced_sommerfeld_coefficient_mJ_per_K2_per_mol_of_atoms": 1.37, "density_g_per_cm3": 10.67, "volume_Å3_per_atom": 20.49, "magnetic_order": "none", "formation_energy_with_spin_orbit_eV_per_atom": -0.803, "band_gap_with_spin_orbit_eV": 0.0, "states_at_fermi_level_with_spin_orbit_per_eV_per_atom": 0.57, "dimensions_of_bonding": 3, "is_polar": false, "nearest_neighbours_Å": {"Zr–Ir": 2.77}, "neighbours": {"Zr1": "6 Ir at 2.81 Å and 6 Zr at 3.27 Å", "Zr2": "5 Ir (1 at 2.77, 3 at 2.80 and 1 at 2.94 Å) and 6 Zr (3 at 3.19 and 3 at 3.27 Å)", "Ir": "8 Zr at 2.77 to 2.94 Å"}, "shortest_distances_of_other_pairs_Å": {"Ir–Ir": 3.28}, "lowest_mixture_of_other_formulas": [{"formula": "Zr5Ir3", "space_group": "P6_122", "share_of_atoms": 0.8, "formation_energy_eV_per_atom": -0.825, "structure_is_from": "the Materials Project"}, {"formula": "ZrIr", "space_group": "Cmcm", "share_of_atoms": 0.2, "formation_energy_eV_per_atom": -0.972, "structure_is_from": "the Materials Project"}], "energy_above_that_mixture_meV_per_atom": 51}, "notes_on_the_results": {"notes": ["Another structure of this formula, one built by analogy with a form of Ho₃Ir₂, in space group I4/mcm, lies 36 meV per atom below the crystal. That structure has a formation energy of −0.840 eV per atom and 19.4 Å³ per atom, and is listed with 70 atoms in its primitive cell. On its own mesh of k-points, that structure's gap is zero in r²SCAN.", "No lower state came from starting with parallel spins."]}, "run_times": {"relaxation_and_ground_state": ["The learned potential PET-MAD, first guess at the structure, which DFT may not use (5 atoms): 12 s on 4 vCPUs (Intel Xeon).", "r²SCAN single point, 5 runs (5 atoms): from 4 s (100 k-points, spin-polarised) to 7 s (384 k-points, spin-polarised, light settings) on 4 vCPUs (AMD EPYC), summing to 27 s.", "r²SCAN relaxation (5 atoms, 448 k-points, 6 steps): 11 s on 4 vCPUs (AMD EPYC).", "r²SCAN single point with band energies (5 atoms, 525 k-points, bands at 231 k-points): 10 s on 4 vCPUs (AMD EPYC).", "r²SCAN single point with density of states (5 atoms, 240 k-points, 1,920-point k-mesh for the density of states): 6 s on 4 vCPUs (AMD EPYC).", "r²SCAN+SOC single point with density of states (5 atoms, 240 k-points, 1,920-point k-mesh for the density of states): 15 s on 16 vCPUs (Intel Xeon).", "Together these used 8.4 vCPU-minutes."]}}